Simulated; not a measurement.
{"formula": "La2GaN3", "space_group": "C2/c", "property": "point defect", "of": {"defect": "Si on Ga's site"}, "method": {"name": "r²SCAN supercell at one k-point, searched from several starting structures in PBEsol, corrected for its size, and set against HSE06's band edges", "program": "VASP 6.6.1, with our DFT code for the band edges and the permittivity, and pydefect 0.10.1 for the correction"}, "notes": ["Charges from +1 to −1 were calculated, in a supercell of 72 atoms whose images lie 10.2 Å apart. There, at one mean-value k-point, away from Γ, VASP relaxed twelve defect structures with PBEsol, and then, with r²SCAN, the best at each charge that the defect held. A relaxation stops, often at its first step in the second functional, once it is predicted to gain under 4 meV more in the first or 8 meV in the second, and that gain is counted. One that runs out of steps may have up to 50 meV left. The size correction (after Kumagai and Oba) uses a static permittivity of 35 to 42 by axis.", "The remaining notes are on the crystal's structure and ground state.", "The gap in r²SCAN is typically 20 to 30% too narrow, by our tests."], "caution": "Some of these results are doubtful; see the notes after them.", "values": {"host_band_gap_eV": 2.63, "stable_charges": [1, 0], "transition_levels": [{"charges": "+1/0", "above_valence_band_eV": 2.62, "below_conduction_band_eV": 0.01, "kind": "shallow donor"}], "formation_energy_with_fermi_level_at_valence_band_top_eV": {"+1": -1.82, "0": 0.8}, "formation_energy_with_fermi_level_in_mid_gap_eV": -0.5, "growth_for_these_energies": {"chemical_potentials_from_elements_at_0_K_eV": {"Si": -2.57, "Ga": -0.48}, "in_equilibrium_with": ["solid LaN from our own calculations", "solid LaGaN (structure by analogy)", "solid La₅Si₃N₉ from the Materials Project"]}}, "structure": {"cell": {"a": 5.714, "b": 10.932, "c": 11.993, "beta": 93.48}, "sites": [["La", "8f", 0.2391, 0.1053, 0.4252], ["La", "8f", 0.2395, 0.2068, 0.8491], ["Ga", "8f", 0.2308, 0.4985, 0.3372], ["N", "4e", 0, 0.5982, 0.25], ["N", "4e", 0, 0.9926, 0.25], ["N", "8f", 0.1741, 0.3229, 0.3703], ["N", "8f", 0.2176, 0.1005, 0.0286]], "relaxed_in": "r²SCAN", "starting_structure": "a calculated one from the Materials Project"}, "ground_state": {"method": "r²SCAN", "program": "our DFT code", "energy_above_hull_meV_per_atom": 0, "magnetic_order": "none"}, "notes_on_the_results": {"notes": ["Aligned by the mean electrostatic potential, HSE06's valence-band top lies 0.45 eV below r²SCAN's, and its conduction-band bottom 0.09 eV above r²SCAN's, whose gap is 2.08 eV with the supercell's settings. Unless it is said below, a deep level stays put while those edges move, so its depth changes by that edge's shift.", "The level (+1/0) is shallow: no deeper state of its electron was found by a search that began in PBEsol, and a hydrogen-like model with a calculated band mass of 1.2 free-electron masses binds it by roughly 0.011 eV.", "At a charge of +1, it has 4 N at 1.75 to 1.78 Å, where Ga had 4 N at 1.91 to 1.99 Å.", "By these energies the crystal can't form from N₂ at 1000 K and 1 bar (−1.03 eV for N), so the growth that needs the least of that gas is taken, whether or not it is the best.", "Much of the conduction-band bottom lies on La, whose 4f levels r²SCAN misplaces, so the defect's levels are less sure than usual.", "With the Fermi level at the valence-band top, the formation energy is 3.74 eV at a charge of −1. By these runs that charge is never stable, and in a larger cell the defect may not keep it.", "With the Fermi level less than 1.82 eV above the valence-band top its energy is below zero, so it would form until it had pushed the Fermi level back.", "Only the nearest neighbours are listed, so longer bonds may be left out. HSE06 often makes so wide a gap too narrow, by a few tenths of an eV or, in the widest, by over 2 eV, so levels may lie further from one edge or both than is given, and one just inside the true gap may be missed. The edges' error also passes into the formation energies of charged states, and of those with a shallow or localised carrier."], "on_the_method": {"known_error": "Twenty donors' levels were 0.15 eV from measured ones on average, but the seven deeper than 0.1 eV were 0.4 off and the worst 1.4; formation energies were 0.5 eV off for Schottky and Frenkel pairs, nearly all in halides, and a like calculation of neutral oxygen vacancies was 0.8 eV off."}}, "run_times": {"this_property": ["Our DFT code, r²SCAN single point (24 atoms, 30 k-points): 16 s on 4 vCPUs (AMD EPYC).", "Our DFT code, HSE06 single point with band energies (24 atoms, 30 k-points, bands at 3 k-points): 4.5 min on 16 vCPUs (AMD EPYC).", "Our DFT code, r²SCAN single point with band energies (24 atoms, 75 k-points, bands at 4 k-points): 12 s on 16 vCPUs (AMD EPYC).", "Our DFT code, r²SCAN DFPT Γ-point phonons, permittivity and Born charges with their ground state (24 atoms, 48 k-points, further k-points of its own for the field's response): 1.7 min on 16 vCPUs (AMD EPYC).", "pydefect, finite-size charge corrections, 16 runs: 2 to 3 s each on 4 vCPUs (AMD EPYC), summing to 37 s.", "Its runs, timed or not, include those on the perfect crystal, and any on an element, but not those behind its hull of competing phases."]}}